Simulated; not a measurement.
{"formula": "LaBi2O4Te", "space_group": "P4/mmm", "property": "electric field gradients and quadrupole couplings", "method": {"name": "r²SCAN", "program": "dft", "known_error": "In our tests on 74 crystals, 83 quadrupole couplings of various elements lay typically 10% from the measured ones, and within 25% four times in five, though small ones can be far off."}, "notes": ["The gradients are for atoms at rest. Vzz is the tensor's principal value of largest size. A coupling is the size of eQVzz/h, for the isotope's tabulated quadrupole moment Q (Stone, IAEA, INDC(NDS)-0833, 2021, and for Bi arXiv:2503.19488). The gradients are calculated with harder PAW data than usual, which can change the gradients at elements other than Bi by about a tenth.", "Spin–orbit coupling is left out, which can move the gradients at and beside Bi and Te. In our tests it moved some heavy elements' by next to nothing, and Bi's in Bi₂Se₃ by over half."], "caution": "Some of these results are doubtful; see the notes after them.", "values": {"sites": {"La": {"Vzz_1e21_V_per_m2": -13.5, "asymmetry": 0.0, "isotope": "139La", "quadrupole_coupling_size_MHz": 67.2, "highest_NQR_line_MHz": 14.4}, "Bi": {"Vzz_1e21_V_per_m2": -20.9, "asymmetry": 0.0, "Vzz_axis": "along c", "isotope": "209Bi", "quadrupole_coupling_size_MHz": 213, "highest_NQR_line_MHz": 35.5}, "O": {"Vzz_1e21_V_per_m2": 7.5, "asymmetry": 0.94, "isotope": "17O", "quadrupole_coupling_size_MHz": 4.64, "highest_NQR_line_MHz": 1.24}, "Te": {"Vzz_1e21_V_per_m2": -50.0, "asymmetry": 0.0}}}, "structure": {"cell": {"a": 3.946, "c": 10.306}, "sites": [["La", "1a", 0, 0, 0], ["Bi", "2h", 0.5, 0.5, 0.2517], ["O", "4i", 0, 0.5, 0.1479], ["Te", "1b", 0, 0, 0.5]], "relaxed_in": "r²SCAN", "starting_structure": "a calculated one from the Alexandria database"}, "ground_state": {"method": "r²SCAN", "program": "dft", "energy_above_hull_meV_per_atom": 37, "magnetic_order": "none"}, "notes_on_the_results": {"notes": ["By Löwdin's projections, Bi's p orbital along the axis of Vzz holds 0.70 electrons, and the two across it 0.55 each on average. These counts move charge from anions to cations, so they compare only between sites with like neighbours, and to about 0.03 electron. In our tests an imbalance of under 0.2 electron followed the gradient poorly.", "At La, O and Te, a coarser mesh of k-points may change the gradient by up to a quarter, or by 0.04 × 10²¹ V/m² where it is small.", "Where the asymmetry is near 1, Vzz's sign and axis say little."]}, "run_times": {"this_property": ["r²SCAN single point with electric field gradients (8 atoms, 2,420 k-points, 800 eV cutoff): 29 s on 16 vCPUs (AMD EPYC).", "r²SCAN single point with electric field gradients (8 atoms, 1,152 k-points, 800 eV cutoff): 57 s on 4 vCPUs (AMD EPYC).", "r²SCAN single point (8 atoms, 588 k-points): 17 s on 4 vCPUs (AMD EPYC).", "Together these used 13 vCPU-minutes."]}}